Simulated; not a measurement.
{"formula": "Nb3Mn8Ru", "space_group": "P3m1", "property": "relaxed structure and formation energy", "method": {"name": "r²SCAN", "program": "dft", "known_error": "On magnetic metals in our tests, it missed measured formation enthalpies by 0.08 eV per atom and volumes by 2% on average. Its competing phases and elements may have used any of our builds. Put on one zero, their energies agreed within 0.13 meV per atom in nine of ten, but about one magnetic run in fifty ended in another state."}, "notes": ["A learned potential took the relaxation's first steps, and DFT finished it. No distortion of lower symmetry was looked for, except any that an order of spins or orbitals brings, so the crystal may be unstable against one.", "In our tests the cohesive energies of 22 transition metals missed by 0.4 eV per atom on average, and a compound carries its elements' errors in proportion.", "The states at the Fermi level are averaged over about 0.1 eV.", "A label such as Nb1 counts that element's sites, in the structure's order.", "The formation energy is relative to bcc Nb, antiferromagnetic δ-Mn (lower in r²SCAN than its usual form) and hcp Ru.", "r²SCAN can give a metal moments that are too large, or that the real one lacks, and can choose the wrong order.", "r²SCAN's large moments on Mn made several metals' volumes over 5% too large in our tests."], "caution": "Some of these results are doubtful; see the notes after them.", "values": {"formation_energy_eV_per_atom": -0.042, "energy_above_hull_meV_per_atom": 49, "cohesive_energy_eV_per_atom": 4.33, "band_gap_eV": 0.0, "states_at_fermi_level_per_eV_per_atom": 0.58, "unenhanced_sommerfeld_coefficient_mJ_per_K2_per_mol_of_atoms": 1.37, "density_g_per_cm3": 7.92, "volume_Å3_per_atom": 14.31, "magnetic_order": "antiferromagnetic", "kind_of_order_is_decided_in_this_method": true, "net_moment_μB_per_formula_unit": 0.0, "dimensions_of_bonding": 3, "is_polar": true, "nearest_neighbours_Å": {"Mn–Mn": 2.41, "Nb–Ru": 2.83, "Nb–Mn": 2.84}, "neighbours": {"Nb1": "12 Mn (3 at 2.84, 6 at 2.89 and 3 at 2.93 Å), 1 Nb at 2.87 Å and 3 Ru at 3.07 Å", "Nb2": "12 Mn (6 at 2.87, 3 at 2.94 and 3 at 2.95 Å) and 4 Nb (1 at 2.87 and 3 at 3.13 Å)", "Nb3": "1 Ru at 2.83 Å, 12 Mn (6 at 2.86, 3 at 2.95 and 3 at 2.97 Å) and 3 Nb at 3.13 Å", "Mn1": "6 Mn (3 at 2.50 and 3 at 2.51 Å) and 6 Nb (3 at 2.94 and 3 at 2.95 Å) [icosahedron]", "Mn2": "6 Mn (3 at 2.47 and 3 at 2.48 Å), 3 Nb at 2.93 Å and 3 Ru at 2.93 Å [icosahedron]", "Mn3": "6 Mn at 2.41 to 2.59 Å, 1 Ru at 2.86 Å and 5 Nb (2 at 2.87, 2 at 2.89 and 1 at 2.97 Å) [icosahedron]", "Mn4": "6 Mn at 2.41 to 2.59 Å, 4 Nb (1 at 2.84, 2 at 2.86 and 1 at 2.95 Å) and 2 Ru at 2.88 Å [icosahedron]", "Ru": "4 Nb (1 at 2.83 and 3 at 3.07 Å) and 12 Mn (3 at 2.86, 6 at 2.88 and 3 at 2.93 Å)"}, "lowest_mixture_of_other_formulas": [{"formula": "NbMn2", "space_group": "P6_3/mmc", "share_of_atoms": 0.667, "formation_energy_eV_per_atom": -0.055, "structure_is_from": "the Materials Project"}, {"formula": "Mn3Ru", "space_group": "P4/mmm", "share_of_atoms": 0.296, "formation_energy_eV_per_atom": -0.151, "structure_is_from": "our own calculations"}, {"formula": "Nb3Ru", "space_group": "P4/mmm", "share_of_atoms": 0.037, "formation_energy_eV_per_atom": -0.247, "structure_is_from": "OQMD"}], "energy_above_that_mixture_meV_per_atom": 49}, "structure": {"cell": {"a": 4.994, "c": 7.948}, "sites": [["Nb", "1a", 0, 0, 0], ["Nb", "1a", 0, 0, 0.3614], ["Nb", "1b", "1/3", "2/3", 0.513], ["Mn", "1c", "2/3", "1/3", 0.4348], ["Mn", "1c", "2/3", "1/3", 0.9349], ["Mn", "3d", 0.4939, 0.5061, 0.1831], ["Mn", "3d", 0.8392, 0.1608, 0.688], ["Ru", "1b", "1/3", "2/3", 0.8686]], "relaxed_in": "r²SCAN", "before_relaxation": {"source": "a calculated one from the Open Quantum Materials Database", "space_group": "P3m1", "cell": {"a": 4.74, "c": 7.814}, "sites": [["Nb", "1a", 0, 0, 0], ["Nb", "1a", 0, 0, 0.3786], ["Nb", "1b", "1/3", "2/3", 0.5084], ["Mn", "1c", "2/3", "1/3", 0.4463], ["Mn", "1c", "2/3", "1/3", 0.9465], ["Mn", "3d", 0.4946, 0.5054, 0.1893], ["Mn", "3d", 0.8389, 0.1611, 0.6959], ["Ru", "1b", "1/3", "2/3", 0.8696]]}}, "notes_on_the_results": {"notes": ["The hull is built from a list of measured and predicted phases of these elements, in the same method. Most of those were relaxed by a learned potential and then loosely by DFT, which in a few left the potential's cell as it was. Where a further search of such a phase's structure and magnetic order ended lower and lowers the hull, that result counts.", "Another structure of this formula, one from OQMD in space group P1, lies 23 meV per atom above the crystal.", "A non-collinear magnetic order, of which none was calculated, is likely to be lower.", "In its magnetic order, a distortion strains the crystal by up to 1.1% and shifts atoms by up to 0.08 Å, which is averaged out in the structure that is given."]}, "run_times": {"relaxation_and_ground_state": ["The learned potential PET-OMat, first guess at the structure, which DFT may not use (12 atoms): 8 s on 4 vCPUs (Intel Xeon).", "r²SCAN single point, 2 runs (12 atoms, spin-polarised): 85 s (288 k-points, light settings) and 3.7 min (75 k-points) on 4 vCPUs (AMD EPYC).", "r²SCAN single point (12 atoms, 288 k-points, spin-polarised, light settings): 2.0 min on 16 vCPUs (AMD EPYC).", "r²SCAN relaxation, 5 runs (spin-polarised): from 56 s (12 atoms, 288 k-points, 7 steps) to 2.4 min (12 atoms, 288 k-points, 14 steps) on 16 vCPUs (AMD EPYC), summing to 7.5 min.", "r²SCAN single point, 21 runs (12 atoms, light settings): from 20 s (320 k-points) to 73 s (320 k-points, spin-polarised) on 4 vCPUs (AMD EPYC), summing to 14 min.", "r²SCAN single point, 50 runs (spin-polarised): from 11 s (12 atoms, 384 k-points, light settings) to 2.6 min (24 atoms, 144 k-points, light settings) on 16 vCPUs (AMD EPYC), summing to 30 min.", "r²SCAN single point, with its SCF unconverged (12 atoms, 288 k-points, spin-polarised, light settings): 5.7 min on 4 vCPUs (AMD EPYC).", "r²SCAN single point with band energies (24 atoms, 280 k-points, bands at 195 k-points, spin-polarised): 3.1 min on 16 vCPUs (AMD EPYC).", "Together these used 13 vCPU-hours."]}}